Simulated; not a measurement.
{"formula": "Ta2Cu", "space_group": "I4/mcm", "property": "plasma frequency and Fermi velocity", "method": {"name": "r²SCAN", "program": "The DFT code and BoltzTraP2 26.3.1", "known_error": "In our tests on 28 metals, its plasma frequencies missed the measured ones by 13% in the median and were mostly too high, most of all in the magnets Fe and FeSn, at 1.7 and 2.6 times the measured."}, "notes": ["BoltzTraP2 interpolated the bands from 244 irreducible k-points. The sums over the Fermi surface are at 300 K, without spin–orbit coupling. The plasma frequency is Drude's, unscreened. All electrons are taken to have one mean free path λ, which isn't calculated. Correlations that make electrons heavier are left out."], "values": {"plasma_frequency_eV": 3.57, "rms_fermi_velocity_1e5_m_per_s": 3.56, "resistivity_times_mean_free_path_1e-16_ohm_m2": 14.7, "lowest_plasma_frequency_eV": 3.49, "highest_plasma_frequency_eV": 3.71, "resistivity_times_mean_free_path_along_best_axis_1e-16_ohm_m2": 13.6, "resistivity_times_mean_free_path_along_worst_axis_1e-16_ohm_m2": 15.3}, "structure": {"cell": {"a": 6.295, "c": 4.8}, "sites": [["Ta", "8h", 0.1557, 0.6557, 0], ["Cu", "4a", 0, 0, 0.25]], "relaxed_in": "r²SCAN", "starting_structure": "a calculated one from the Alexandria database"}, "ground_state": {"method": "r²SCAN", "program": "dft", "energy_above_hull_meV_per_atom": 35, "magnetic_order": "none"}, "notes_on_the_results": {"notes": ["The plasma frequency is 3.49 eV in the ab plane and 3.71 along c, with a root mean square of 3.57. On their own k-mesh, these sums have 0.61 states per eV and atom at the Fermi level.", "The resistivity times λ is 15.3 × 10⁻¹⁶ Ω m² in the ab plane and 13.6 along c, with a harmonic mean of 14.7."]}, "run_times": {"this_property": ["r²SCAN single point with band energies, 3 runs (6 atoms, 8×8×8 k-mesh): from 11 s (bands at 84 k-points) to 20 s (bands at 320 k-points) on 4 vCPUs (AMD EPYC), summing to 46 s.", "BoltzTraP2, band interpolation and Boltzmann transport, 2 runs (6 atoms, 6 bands): 4 s (84 irreducible k-points) and 4 s (244 irreducible k-points) on 4 vCPUs (AMD EPYC).", "Together these used 3.6 vCPU-minutes."]}}